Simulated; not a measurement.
{"formula": "La3FeAlS7", "space_group": "P6_3", "property": "effective masses", "method": {"name": "r²SCAN without spin–orbit coupling or phonons, as the bare bands' conductivity masses, averaged over each edge's carriers at 300 K", "program": "The DFT code and BoltzTraP2 26.3.1", "known_error": "We have no test on magnets or on bands as narrow as its electrons' and holes', whose masses depend strongly on the functional, and whose real carriers often hop as small polarons."}, "notes": ["A carrier's mass is the harmonic mean over directions.", "The distance to the next band is the least at one k-point, among the states within 0.1 eV of the edge.", "The moments are held in their order, which a real crystal may have lost at 300 K. Another order, even of nearly the same energy, can halve or double a heavy mass.", "Values are capped at 50 mₑ. A heavier mass is only rough, and the interpolation's noise can make it far too light.", "The remaining notes are on the crystal's structure and ground state.", "r²SCAN can choose the wrong magnetic order, or give one to a crystal that really has none."], "caution": "Some of these results are doubtful; see the notes after them.", "structure": {"cell": {"a": 10.193, "c": 6.088}, "sites": [["La", "6c", 0.1406, 0.3738, 0], ["Fe", "2a", 0, 0, 0.2927], ["Al", "2b", "1/3", "2/3", 0.4209], ["S", "2b", "1/3", "2/3", 0.7849], ["S", "6c", 0.0871, 0.2284, 0.5481], ["S", "6c", 0.1014, 0.5815, 0.2764]], "relaxed_in": "r²SCAN", "starting_structure": "a calculated one from the Materials Project"}, "values": {"electron_mass_mₑ": 7.1, "electron_masses_by_direction_mₑ": {"in the ab plane": "over 50", "along c": 2.5}, "electron_density_of_states_mass_mₑ": 8.4, "effective_density_of_conduction_states_at_300_K_per_cm3": 6.1e+20, "conduction_bottom_at": "L", "distance_to_the_next_conduction_band_of_its_spin_eV": 0.16, "hole_mass_mₑ": 4.6, "hole_masses_by_direction_mₑ": {"in the ab plane": 45, "along c": 1.6}, "hole_density_of_states_mass_mₑ": 5.5, "effective_density_of_valence_states_at_300_K_per_cm3": 3.2e+20, "valence_top_at": "M", "distance_to_the_next_valence_band_of_its_spin_eV": 0.86}, "ground_state": {"method": "r²SCAN", "program": "dft", "energy_above_hull_meV_per_atom": 0, "magnetic_order": "antiferromagnetic", "kind_of_order_is_decided_in_this_method": false}, "notes_on_the_results": {"notes": ["Electrons, whose edge lies at L: 140 mₑ in the ab plane and 2.46 along c, with a harmonic mean of 7.14. Their density-of-states mass, with all bands and valleys, is 8.37 mₑ. At the edge's own wavevector, the next band of its spin lies 0.25 eV higher. Among the states within 0.1 eV of the edge, that vertical distance falls to about 0.16 eV.", "The gap of these bands, 0.78 eV, is well under HSE06's, 2.64, but HSE06 can overstate the gaps of such compounds, so either may be the nearer.", "The remaining notes are on the crystal's structure and ground state.", "The magnetic order is undecided, since the states that were compared may fill their orbitals differently.", "A distortion to a lower symmetry strains the crystal by up to 0.6% and shifts atoms by up to 0.04 Å, which is averaged out in the structure that is given.", "Without a U, the gap in r²SCAN of a compound with moments on an open d shell can be several times too narrow."]}, "run_times": {"this_property": ["r²SCAN single point with band energies, 6 runs (24 atoms, 80 k-points, spin-polarised): from 62 s (bands at 1 k-point) to 5.2 min (bands at 320 k-points) on 16 vCPUs (AMD EPYC), summing to 22 min.", "BoltzTraP2, band interpolation and Boltzmann transport (24 atoms, 6 bands, 574 irreducible k-points): 6 s on 4 vCPUs (AMD EPYC).", "Together these used 5.9 vCPU-hours."]}}